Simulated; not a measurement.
{"formula": "Li2TeO3", "space_group": "C2/c", "property": "orbital make-up of the electronic states", "method": {"name": "r²SCAN+rVV10, with Löwdin's projections of the states", "program": "our DFT code", "known_error": "In our tests on 61 crystals, our DFT code and VASP agreed within 0.05 eV on a centre and 1 point on a share nine times in ten, but another choice of orbitals often changes a share by 10 to 60% of itself, and typically moves a centre by 0.1 eV, or by 0.3 for an early metal's d and 0.7 for a metal's p."}, "notes": ["Our DFT code projects the states on free atoms' orbitals, made orthogonal by Löwdin's method, and our own script averages over energy, so counts and shares are approximate.", "A shell's centre is the mean energy of the middle 80% of its filled states, over all its element's atoms, and its marks are the means around their 10% and 90% points. Its count includes its share of the bonds, so a formally empty shell has one too.", "What a shell has below the lowest energy that is counted, as in the 2s bands of N, O and F, is left out, so its count can be short.", "Energies are from the valence-band top, and states are counted down to −12 eV, or −17 for Te 5s. A shell may have gaps between its marks, so its centre is a mean and needn't be a level. Weight in a distant band can pull a mark far out, and the centre too.", "The shares of the highest filled and the lowest empty state are means over any states that are degenerate with them. Those within 0.3 eV can differ, since a flatter band nearby can outweigh that state.", "The rest of the states lies in shells that aren't named, such as most elements' outer s, or in no orbital, as between the atoms. Most metals' empty p shells aren't projected on, so their neighbours' counts and shares take in part of that weight.", "These states are calculated without spin–orbit coupling, which would split Te 5p.", "The remaining notes are on the crystal's structure and ground state.", "The gap in r²SCAN+rVV10 is typically 20 to 30% too narrow, by our tests."], "structure": {"cell": {"a": 4.993, "b": 9.501, "c": 13.363, "beta": 95.75}, "sites": [["Li", "8f", 0.2081, 0.2536, 0.3196], ["Li", "8f", 0.2087, 0.0616, 0.8168], ["Te", "8f", 0.2428, 0.4032, 0.9137], ["O", "8f", 0.1321, 0.4054, 0.6076], ["O", "8f", 0.1789, 0.053, 0.6687], ["O", "8f", 0.1824, 0.2449, 0.1712]], "relaxed_in": "r²SCAN+rVV10", "starting_structure": "a calculated one from the Materials Project"}, "values": {"filled_shells": {"Te 5s": {"electrons_per_atom": 1.2, "centre_eV": -7.81, "lower_mark_eV": -9.2, "upper_mark_eV": -0.6}, "Te 5p": {"electrons_per_atom": 2.0, "centre_eV": -3.79, "lower_mark_eV": -5.1, "upper_mark_eV": -1.1}, "O 2p": {"electrons_per_atom": 5.1, "centre_eV": -2.07, "lower_mark_eV": -4.8, "upper_mark_eV": -0.7}}, "shares_within_0.3_eV_of_the_valence_band_top_percent": {"O 2p": 75, "Te 5s": 11, "Te 5p": 10, "the rest": 4}, "shares_within_0.3_eV_of_the_conduction_band_bottom_percent": {"Te 5p": 55, "O 2p": 27, "Te 5s": 1, "the rest": 17}, "shares_of_the_highest_filled_state_percent": {"O 2p": 82, "Te 5p": 7, "Te 5s": 7, "the rest": 4}, "shares_of_the_lowest_empty_state_percent": {"Te 5p": 57, "O 2p": 27, "the rest": 15}}, "ground_state": {"method": "r²SCAN+rVV10", "program": "our DFT code", "energy_above_hull_meV_per_atom": 0, "magnetic_order": "none"}, "run_times": {"this_property": ["Our DFT code, r²SCAN+rVV10 single point with density of states (24 atoms, 108 k-points, 845-point k-mesh for the density of states): 54 s on 16 vCPUs (AMD EPYC)."]}}